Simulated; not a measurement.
{"formula": "TiV3O8", "space_group": "Cm", "property": "surface energy and work function", "of": {"face": "(0 0 1)", "terminations": ["O, with O at 0.10 Å, VO at 0.43 Å and V at 0.55 Å beneath it as cut", "O, with O at 0.14 Å, VO at 0.42 Å and Ti at 0.53 Å beneath it as cut"]}, "method": {"name": "r²SCAN on a slab", "program": "dft", "known_error": "In our r²SCAN tests on four faces of Fe and Ni, work functions were 0.25 to 1.0 eV too low, and Fe's mean surface energy matched measurement; other magnets' are untested."}, "notes": ["The slab was started in the crystal's magnetic order, and no other was tried at the face.", "The surface stress is rough: in our test on one face of a metal, it went from 0.8 to 1.9 N/m with the mesh and the thickness.", "The moments are sizes, for each element's outermost atoms, however deep those lie. Each is within a sphere whose radius is about 0.4 of its atom's shortest bond, so a change in that bond at the face changes the value by that alone.", "The cut breaks 13.5 V–O (2.06 to 2.34 Å) and 4.5 Ti–O (2.29 Å) bonds per nm², for the two new faces together.", "The slab's two sides differ, so its energy and stress are their means, and any pair of numbers is in the order of the terminations.", "In r²SCAN+U (U = 1.4 eV on Ti and 1 eV on V) the crystal has a gap of 0.39 eV. Here it's relaxed and cut without the U, which our slabs keep only for closed shells, or for magnets with a clear gap. The slab's d or f electrons may still have settled in other orbitals than the crystal's, which isn't checked directly.", "The slab's atoms weren't shaken in DFT, so any distortion that orders the orbitals at the face may have been missed. In our tests with a U on six faces whose ions have a choice of orbitals, shaking lowered two surface energies, by 12 and 23%.", "The slab is bare and stoichiometric. A learned potential (PET-OMat) chose its cut and starting positions, from which r²SCAN relaxed it, with its middle held. A reconstruction may have been missed, and no other thickness was tried.", "The remaining notes are on the crystal's structure and ground state.", "Without a U, r²SCAN can turn an insulating oxide or halide with moments into a metal.", "r²SCAN can give a metal moments that are too large, or that the real one lacks, and can choose the wrong order."], "structure": {"cell": {"a": 12.008, "b": 3.696, "c": 6.444, "beta": 106.82}, "sites": [["Ti", "2a", 0, 0, 0], ["V", "2a", 0.0946, 0, 0.5764], ["V", "2a", 0.2953, 0, 0.9794], ["V", "2a", 0.3919, 0, 0.5575], ["O", "2a", 0.0602, 0, 0.2849], ["O", "2a", 0.1365, 0, 0.9138], ["O", "2a", 0.2492, 0, 0.6463], ["O", "2a", 0.334, 0, 0.2908], ["O", "2a", 0.4584, 0, 0.9361], ["O", "2a", 0.5581, 0, 0.5779], ["O", "2a", 0.8262, 0, 0.984], ["O", "2a", 0.9328, 0, 0.6296]], "relaxed_in": "r²SCAN", "starting_structure": "a calculated one from the Alexandria database", "slab": {"atoms": 24, "thickness_A": 12.3, "surface_cell": {"a": 3.7, "b": 6.28, "gamma": 107.1}}}, "values": {"mean_surface_energy_J_per_m2": 0.62, "work_function_eV": [4.87, 4.75], "mean_tensile_surface_stress_averaged_over_directions_N_per_m": 3.7, "outer_atoms_move_out_from_slab_middle_A": [{"O": 0.01}, {"O": 0.04}], "moment_within_spheres_of_topmost_atoms_μB": [{"V": 0.54}, {"V": 0.65}], "their_moment_within_spheres_in_the_crystal_μB": [{"V": 0.67}, {"V": 0.97}]}, "ground_state": {"method": "r²SCAN", "program": "dft", "energy_above_hull_meV_per_atom": 19, "magnetic_order": "ferromagnetic"}, "notes_on_the_results": {"notes": ["The remaining notes are on the crystal's structure and ground state.", "The crystal's relaxation began in space group Cc with 24 atoms in the primitive cell, and ended within 0.03 Å of the higher symmetry of space group Cm."]}, "run_times": {"this_property": ["The learned potential PET-OMat, first guess at the structure, which DFT may not use (24 atoms): 15 s on 4 vCPUs (AMD EPYC).", "The learned potential PET-OMat, screening and relaxations of candidate slabs, 5 runs: from 11 s (at most 96 atoms) to 7.5 min (at most 96 atoms, 11 faces) on 16 vCPUs (AMD EPYC), summing to 18 min.", "r²SCAN relaxation in a fixed cell, 3 runs (spin-polarised, cell with vacuum): from 69 s (24 atoms, 60 k-points, 7 steps) to 16 min (144 atoms, 9 k-points, 20 steps) on 16 vCPUs (AMD EPYC), summing to 20 min.", "r²SCAN single point, 5 runs (spin-polarised): from 94 s (24 atoms, 135 k-points, cell with vacuum) to 4.5 min (24 atoms, 900 k-points) on 16 vCPUs (AMD EPYC), summing to 12 min.", "r²SCAN single point (144 atoms, 25 k-points, spin-polarised, cell with vacuum): 4.9 min on 32 vCPUs (AMD EPYC).", "Together these used 16 vCPU-hours.", "These runs were for 3 cuts of its faces together."]}}